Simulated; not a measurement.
{"formula": "CaLa2Fe3O9", "space_group": "Pnma", "property": "orbital make-up of the electronic states", "method": {"name": "r²SCAN+U (U = 2.5 eV on Fe), with Löwdin's projections of the states", "program": "our DFT code", "known_error": "In our tests on eleven compounds of Cr to Ni, VASP's U, which acts on other orbitals than our DFT code's, gave the d states 1 to 9 points more of the valence edge, in one made the lowest empty state another band's, and moved the d states' centre up by up to 0.4 eV and the anion's p down by up to 0.6 in the five where those were compared, while another choice of orbitals often changes a share by 10 to 60% of itself."}, "notes": ["Our DFT code projects the states on free atoms' orbitals, made orthogonal by Löwdin's method, and our own script averages over energy, so counts and shares are approximate.", "A shell's centre is the mean energy of the middle 80% of its filled states, over all its element's atoms, and its marks are the means around their 10% and 90% points. Its count includes its share of the bonds, so a formally empty shell has one too.", "What a shell has below the lowest energy that is counted, as in the 2s bands of N, O and F, is left out, so its count can be short.", "Energies are from the valence-band top, and states are counted down to −12 eV. A shell may have gaps between its marks, so its centre is a mean and needn't be a level. Weight in a distant band can pull a mark far out, and the centre too.", "The U lowers the filled states of the shell that it acts on and raises the empty ones, so these figures depend on its size.", "The shares of the highest filled and the lowest empty state are means over any states that are degenerate with them. Those within 0.3 eV can differ, since a flatter band nearby can outweigh that state.", "The rest of the states lies in shells that aren't named, such as most elements' outer s, or in no orbital, as between the atoms. Most metals' empty p shells aren't projected on, so their neighbours' counts and shares take in part of that weight.", "The empty d shell of Ca is projected on for the shares, and not for the counts.", "The d shells of Ca and La are wide enough to take in part of the neighbours' states, so their weight in the filled states can be too high.", "The f shell of La is empty in the free atom, so its count is mixed in from other states, and its weight in the filled states depends much on the projection.", "The remaining notes are on the crystal's structure and ground state.", "In our tests on oxides, the gap in r²SCAN with a U missed measured ones by 0.5 eV on average, and was about as often too wide as too narrow.", "r²SCAN+U can choose the wrong magnetic order, or give one to a crystal that really has none."], "caution": "The crystal's structure or ground state is in some doubt; see the notes after the results.", "values": {"filled_shells": {"La 5d": {"electrons_per_atom": 1.2, "centre_eV": -3.21, "lower_mark_eV": -5.5, "upper_mark_eV": -1.6}, "La 4f": {"electrons_per_atom": 0.2, "centre_eV": -2.27, "lower_mark_eV": -4.6, "upper_mark_eV": -1.1}, "Fe 3d": {"electrons_per_atom": 5.6, "centre_eV": -5.73, "lower_mark_eV": -7.2, "upper_mark_eV": -1.9}, "O 2p": {"electrons_per_atom": 5.0, "centre_eV": -2.72, "lower_mark_eV": -5.5, "upper_mark_eV": -1.0}}, "shares_within_0.3_eV_of_the_valence_band_top_percent": {"O 2p": 74, "Fe 3d": 20, "La 5d": 1, "the rest": 4}, "shares_within_0.3_eV_of_the_conduction_band_bottom_percent": {"O 2p": 67, "Fe 3d": 27, "La 5d": 1, "La 4f": 1, "the rest": 5}, "shares_of_the_highest_filled_state_percent": {"O 2p": 77, "Fe 3d": 19, "La 5d": 1, "the rest": 3}, "shares_of_the_lowest_empty_state_percent": {"O 2p": 67, "Fe 3d": 26, "La 5d": 2, "Ca 3d": 1, "the rest": 5}}, "structure": {"cell": {"a": 16.58, "b": 7.74, "c": 5.49}, "sites": [["Ca", "4c", 0.153, 0.25, 0.0056], ["La", "4c", 0.3224, 0.25, 0.49], ["La", "4c", 0.4927, 0.25, 0.0045], ["Fe", "4a", 0, 0, 0], ["Fe", "8d", 0.1692, 0.0018, 0.4949], ["O", "4c", 0.0025, 0.25, 0.9386], ["O", "4c", 0.1695, 0.25, 0.5774], ["O", "4c", 0.3432, 0.25, 0.9262], ["O", "8d", 0.0707, 0.0334, 0.2738], ["O", "8d", 0.0909, 0.5355, 0.7794], ["O", "8d", 0.2371, 0.0435, 0.206]], "relaxed_in": "r²SCAN+U (U = 2.5 eV on Fe)", "starting_structure": "a calculated one from the Materials Project"}, "ground_state": {"method": "r²SCAN+U", "program": "our DFT code", "energy_above_hull_meV_per_atom": 3, "magnetic_order": "antiferromagnetic"}, "notes_on_the_results": {"notes": ["The remaining notes are on the crystal's structure and ground state.", "In its magnetic order, a distortion shifts atoms by up to 0.06 Å, which is averaged out in the structure that is given.", "The electrons with a U may settle in several states, and this is the lowest that a search found in this cell."]}, "run_times": {"this_property": ["Our DFT code, r²SCAN+U single point with density of states (60 atoms, 72 k-points, 280-point k-mesh for the density of states, spin-polarised): 31 min on 16 vCPUs (Intel Xeon).", "Our DFT code, r²SCAN+U single point with density of states (60 atoms, 72 k-points, 280-point k-mesh for the density of states, spin-polarised): 9.5 min on 32 vCPUs (AMD EPYC).", "Together these used 13 vCPU-hours.", "Of these, the runs added for the analysis of the shells (methods run: r²SCAN+U) used 8.3 vCPU-hours.", "Of these, the runs added for the analysis of the band edges (methods run: r²SCAN+U) used 5.0 vCPU-hours.", "A calculation may also rest on runs that weren't added for it."]}}